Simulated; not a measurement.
{"formula": "PbO", "space_group": "P6_3mc", "property": "one free layer's structure and bands, and the energy to peel it off the crystal", "method": {"name": "r²SCAN+rVV10, with HSE06 for the gap that is marked so", "program": "dft", "known_error": "In our tests its exfoliation energies lay within the wide scatter of measurements for three crystals and 35% under the one measurement for a fourth, the gaps of 11 monolayers were on average a fifth narrower than tunnelling spectra give on a substrate (which itself narrows them), and the ionisation energies of three dichalcogenides were within 0.15 eV of the usual values on a substrate, so that with the narrow gaps their affinities came out 0.4 to 0.6 eV too large, while wide-gap BN's ionisation energy was 1.5 eV too small. Those tests were all without HSE06."}, "notes": ["Here k is in the reciprocal vectors of the layer's cell.", "The layer's other figures leave out spin–orbit coupling.", "The layer was relaxed with about 14 Å of vacuum between its images, keeping its symmetry, and wasn't tested for distortions or unstable vibrations. Its cell is converged to about 0.3% by its stress, with any steps made between relaxations in fixed cells.", "The space group and the ground state are the bulk crystal's, as are the sizes of the errors in the later notes, though their warnings about the method hold for the layer too.", "The remaining notes are on the crystal's structure and ground state.", "The gap in r²SCAN+rVV10 is typically 20 to 30% too narrow, by our tests."], "caution": "Some of these results are doubtful; see the notes after them.", "values": {"exfoliation_energy_meV_per_Å2": 18.9, "exfoliation_energy_meV_per_atom": 65, "layer_band_gap_eV": 2.75, "layer_gap_is_direct": null, "layer_least_direct_gap_eV": 2.81, "layer_least_direct_gap_at": "M", "layer_band_gap_hse06_eV": 3.34, "layer_band_gap_with_spin_orbit_eV": 2.69, "layer_ionisation_energy_eV": 4.88, "layer_electron_affinity_eV": 2.12, "layer_magnetic_order": "none", "layer_thickness_between_outermost_nuclei_Å": 2.86, "layer_strain_when_freed_percent": -0.2, "layer_spacing_in_the_crystal_Å": 6.1, "shortest_contact_between_layers_Å": 3.85}, "structure": {"free_layer": {"layer_group_in_its_standard_setting": "p-3m1", "cell": {"a": 3.972, "b": 3.972, "gamma": 120.0}, "columns": ["element", "x", "y", "height_Å"], "atoms": [["Pb", 0.6667, 0.3333, -1.429], ["Pb", 0.3333, 0.6667, 1.429], ["O", 0.3333, 0.6667, -0.804], ["O", 0.6667, 0.3333, 0.804]], "relaxed_in": "r²SCAN+rVV10"}, "bulk_crystal": {"cell": {"a": 3.982, "c": 12.191}, "sites": [["Pb", "2a", 0, 0, 0], ["Pb", "2b", "1/3", "2/3", 0.2338], ["O", "2a", 0, 0, 0.1843], ["O", "2b", "1/3", "2/3", 0.05]], "relaxed_in": "r²SCAN+rVV10", "starting_structure": "a calculated one from the Alexandria database"}}, "ground_state": {"method": "r²SCAN+rVV10", "program": "dft", "energy_above_hull_meV_per_atom": 87, "magnetic_order": "none"}, "notes_on_the_results": {"notes": ["The layer's gap comes out indirect, with its valence top at a point near k = (0.43, 0.15) and its conduction bottom at M, but by under 0.1 eV, too little for the method to settle.", "In HSE06, by the DFT code, at the same positions and without spin–orbit coupling, the layer's gap is 3.34 eV, direct or nearly so. The crystal's gap in HSE06 is 2.38 eV.", "In the DFT code's r²SCAN+rVV10, the layer's gap is 2.69 eV with spin–orbit coupling and 2.75 eV without.", "The shortest contact between the crystal's layers is Pb–O, which may be partly a chemical bond, unlike those in the van der Waals crystals of our tests.", "The remaining notes are on the crystal's structure and ground state.", "The crystal lies 87 meV per atom above another structure of this formula, a measured one (COD 9012701) in space group P4/nmm."]}, "run_times": {"this_property": ["r²SCAN+rVV10 single point, 5 runs: from 4 s (4 atoms, 36 k-points, cell with vacuum) to 11 s (8 atoms, 108 k-points) on 4 vCPUs (AMD EPYC), summing to 30 s.", "r²SCAN+rVV10 relaxation in a fixed cell, 3 runs (4 atoms, 36 k-points, cell with vacuum, 4 steps): 7 s each on 4 vCPUs (AMD EPYC), summing to 21 s.", "r²SCAN+rVV10 single point with band energies, 6 runs (4 atoms, 36 k-points, cell with vacuum): from 7 s (bands at 21 k-points) to 10 s (bands at 56 k-points) on 4 vCPUs (AMD EPYC), summing to 53 s.", "HSE06 single point with band energies, 2 runs (72 k-points, bands at 1 k-point): 11 s (4 atoms, cell with vacuum) and 14 s (8 atoms) on 16 vCPUs (AMD EPYC).", "r²SCAN+rVV10+SOC single point with band energies (4 atoms, 36 k-points, bands at 11 k-points, cell with vacuum): 10 s on 4 vCPUs (AMD EPYC).", "Together these used 14 vCPU-minutes."]}}